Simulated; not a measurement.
{"formula": "Mn5Si3", "space_group": "I4/mcm", "property": "magnetic ground state among collinear orders", "method": {"name": "r²SCAN", "program": "dft", "known_error": "On metals of V to Ni other than oxides and halides in our tests, it told rightly whether a magnet has a net moment or is an antiferromagnet in 82 of 96, made strong magnets' net moments 14% too large on average, and gave moments to 13 of 22 that have no magnetic order. Its competing phases and elements may have used any of our builds. Put on one zero, their energies agreed within 0.13 meV per atom in nine of ten, but about one magnetic run in fifty ended in another state."}, "notes": ["The moments are spins alone, and a site's is that within a sphere whose radius is about 0.4 of its atom's shortest bond.", "A label such as Mn1 counts that element's sites, in the structure's order.", "Plain r²SCAN's moments in the antiferromagnetic metals that we tested were about right where the measured ones are large, but 1 to 2 μB too high where those are about 2 μB or less. Plain r²SCAN also gives moments, small or large, to many metals that have no magnetic order.", "r²SCAN's large moments on Mn made several metals' volumes over 5% too large in our tests."], "caution": "Some of these results are doubtful; see the notes after them.", "structure": {"cell": {"a": 6.207, "c": 10.675}, "sites": [["Mn", "4c", 0, 0, 0], ["Mn", "16l", 0.1585, 0.6585, 0.1552], ["Si", "4a", 0, 0, 0.25], ["Si", "8h", 0.3633, 0.8633, 0]], "relaxed_in": "r²SCAN", "starting_structure": "a calculated one from the Open Quantum Materials Database"}, "values": {"magnetic_order": "antiferromagnetic", "kind_of_order_is_decided_in_this_method": true, "net_moment_μB_per_formula_unit": 0.0, "site_moments_μB": {"Mn1": [2.7, -2.7], "Mn2": [3.12, -3.12], "Si2": [0.15, -0.15]}, "list_of_orders": [{"order": "the ground state's order (spins opposed in all of the Mn2–Mn2 pairs at 2.58 Å and none of the Mn1–Mn2 pairs at 2.82 Å)", "energy_meV_per_magnetic_atom": -4.2}, {"order": "parallel spins", "energy_meV_per_magnetic_atom": 0}, {"order": "spins opposed in none of the Mn2–Mn2 pairs at 2.58 Å and half of the Mn1–Mn2 pairs at 2.82 Å", "energy_meV_per_magnetic_atom": 22}]}, "ground_state": {"method": "r²SCAN", "program": "dft", "energy_above_hull_meV_per_atom": 68}, "notes_on_the_results": {"notes": ["By their coarse meshes of k-points, the list's energies can be several meV off.", "The crystal lies 68 meV per atom above another structure of this formula, a measured one (COD 9016260) in space group P6_3/mcm.", "Spins are opposed in all of the Mn2–Mn2 pairs at 2.58 Å and in none at 2.78 Å. The spins form (001) layers 1.7 to 2.0 Å apart, three up and three down.", "This is the lowest state found from 70 collinear starts. The list's distances and energies, per Mn, are from rougher runs with fewer k-points, on the structure relaxed from parallel spins. With the two compared states relaxed and with the full k-points, this state lies 26 meV per Mn below parallel spins. The list leaves out further states, from +41 up.", "This order ends lower than in the list, after a relaxation that strains the crystal by up to 2.3%."]}}